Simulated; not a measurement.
{"step": "Ti(CH3)2* + H* → Ti(CH3)* + CH4*", "face": "C54-TiSi₂(131)", "about": "Part of a network of reactions for the thermal atomic layer deposition of TiSi2 on itself. The slab was cut from the crystal at rev-vdW-DF2's lattice (a = 4.805, b = 8.267, c = 8.541 Å), and is 7.5 Å thick, with its lowest 50% of atoms held and Si and Ti outermost. In rev-vdW-DF2 its surface energy is 10% above that of the lowest face that was tried, (111), at chemical potentials midway between those of the film's equilibria with its two neighbouring solids. In rev-vdW-DF2's tests of this slab with Cl, CO and an adatom, a finer k-mesh than the energies' moved an energy of adsorption by up to 0.01 eV (0.8%), a wider cell (where the site was the same) by 0.008 eV (0.5%), and more held layers by 0.01 eV (0.7%), where the percentages are of those energies' mean size. By rev-vdW-DF2's static energies this ending would take up more Si even at the film's Si-poor limit, so a lone fragment here binds to a face that would probably be partly covered. The film is taken to be this form of the crystal, though it may grow in another, or be amorphous.", "method": "Plane-wave PAW DFT in our DFT code. rev-vdW-DF2 made the structures and vibrations, from starts that learned potentials proposed, and r²SCAN+rVV10, optB88-vdW and RPBE are single points on those structures. optB88-vdW is close kin to rev-vdW-DF2, so their agreement shows little, and RPBE has no dispersion, so it binds large fragments too weakly. A star marks what is adsorbed. Each fragment is alone in its cell on a clean face, where a film that grows is crowded and rough. Energies are electronic, with no zero-point energy unless they say so. The slab is Ti24Si48, with its lowest 36 atoms held, in a cell of 1.11 nm² by 25 Å, with a dipole correction. Its k-mesh is 2×2 shifted for structures and 3×3 shifted for energies, which are extrapolated from a Gaussian smearing of 0.2 eV. Each energy had a search for lower electronic states. rev-vdW-DF2's also tested for a magnet, and the other methods have spin only where it found one. Wavenumbers are with the slab held still, so by the reduced mass the stretch of a bond to one of its atoms is too low, by up to about half where that atom is much the lighter. Reactants and products are each at their lowest found, and apart, from runs that aren't among those timed here. Atoms count as bonded within 1.22 times the sum of their covalent radii plus 0.1 Å, and hollows of different stacking aren't told apart.", "search": "The learned potential PET-MAD began 18 scans and 40 guesses with the bonds half made, and refined the lowest, which it also tried at 24 other places. Another learned potential climbed from 32 copies of the lowest tops. DFT tried 3 of the lowest paths, and a lower one may exist. Moves between sites and conformers are taken to be faster than the step. One calculator jumped between all these structures, which is the likely cause of any warning on its trajectory's energy.", "known_errors": ["Against 15 barriers of small molecules on Ru, Rh, Ir and NiAl, derived from measurements (three are those of functionals that match molecular beams, one of them RPBE), the mean absolute error was 0.41 eV (46% of the mean size) in rev-vdW-DF2, 0.50 (55%) in r²SCAN+rVV10, 0.35 (39%) in optB88-vdW and 0.16 (18%) in RPBE. On average rev-vdW-DF2 put the 7 from the gas 0.56 eV (77%) too low, the 5 splittings on the surface 0.29 eV (31%) too low and the 3 recombinations 0.28 eV (22%) too high. In rev-vdW-DF2, 29 differences between them of over 0.2 eV (0.87 on average) were 58% off, and 86% had the right sign. So rev-vdW-DF2 missed our pass mark (0.2 eV and 25%, with differences under 50% off and 85% right in sign). RPBE met it. Trends between faces are barely tested. No measured case had a halogen, a precursor or a large ligand, or was on Mo or a silicide.", "In all 26 whole reactions that were checked against tabulated enthalpies (of metal halides, carbonyls and RuO₄), all four methods put the way from the gaseous precursor to the film too far uphill, by a mean 1.6 to 1.9 eV a molecule (47% to 57% of the mean size). Their spread doesn't show this error, and how it's shared among the steps is unknown.", "A random 162 steps were searched again on PET-MAD alone, about three times as hard and from another seed. In rev-vdW-DF2 its top was over 0.1 eV lower (about 14% of a typical barrier) in 24, and that much higher in 11. Only 10 of the lower ones were converged saddles that lead to the products, and those were at most 0.5 eV lower.", "As a test of the program alone, VASP made r²SCAN+rVV10 single points on the same structures for 1099 steps of smaller fragments without spin. Its barriers differed from our DFT code's by a mean 0.004 eV (0.6% of their mean size), and by at most 0.03."], "outcome": "The top is a saddle that was converged on DFT's forces, with a negative curvature along its mode. DFT relaxations from its two sides gave the structures before and after it. Those could stop at 0.05 eV/Å, so either may be a shelf and no true minimum. It's the highest point of a path of several stages, not all of which DFT followed.", "top_above_the_reactants_eV": {"r²SCAN+rVV10": 1.47, "optB88-vdW": 1.42, "RPBE": 1.38}, "reaction_energy_eV": {"rev-vdW-DF2": 0.58, "r²SCAN+rVV10": 0.53, "optB88-vdW": 0.55, "RPBE": 0.38, "range": "0.20 eV, 39% of their mean size (0.05 eV without RPBE)", "signs": "agree"}, "rates": {"about": "By transition-state theory, at kT/h over the highest in free energy of the top and the two sides, with no tunnelling, diffusion or count of equivalent paths. Where two fragments meet, a constant is per site, and is to be multiplied by both coverages. The adsorbate's atoms vibrate harmonically on a rigid slab, with imaginary modes and those under 50 cm⁻¹ raised to that, which understates the entropy of what is loosely bound.", "°C": [200, 300, 400], "forward": {"rev-vdW-DF2_zero_point_change_to_the_top_eV": -0.02, "rev-vdW-DF2_prefactor_over_the_top_at_300_°C_per_s": "1.8e+13", "log10_rate_constant_per_s": {"rev-vdW-DF2": [-1.0, 1.5, 3.3], "r²SCAN+rVV10": [-2.2, 0.6, 2.5], "optB88-vdW": [-1.7, 0.9, 2.8], "RPBE": [-1.2, 1.4, 3.2], "range": [1.2, 0.9, 0.8], "range_without_RPBE": [1.2, 0.9, 0.8]}}, "backward": {"rev-vdW-DF2_zero_point_change_to_the_top_eV": -0.18, "rev-vdW-DF2_prefactor_over_the_top_at_300_°C_per_s": "7.8e+11", "log10_rate_constant_per_s": {"rev-vdW-DF2": [5.4, 6.6, 7.4], "r²SCAN+rVV10": [3.8, 5.2, 6.2], "optB88-vdW": [4.5, 5.8, 6.7], "RPBE": [3.2, 4.7, 5.8], "range": [2.2, 1.9, 1.6], "range_without_RPBE": [1.6, 1.4, 1.2]}}}, "in_rev-vdW-DF2": {"apart": {"Ti(CH3)2*": "Ti to 3 Si and 2 Ti; C to 1 Ti (×2)", "H*": "H to 2 Ti", "Ti(CH3)*": "Ti to 3 Si and 2 Ti; C to 1 Ti", "CH4*": "C to 1 Ti"}, "along_the_path": {"before": {"eV_against_the_top_on_the_structures_mesh": -1.06, "parting_Ti1–C6_Å": 2.16, "forming_C6–H10_Å": 2.69, "bonded": "Ti to 3 Si and 2 Ti; C to 1 Ti (×2); H to 1 Si and 1 Ti"}, "top": {"eV_against_the_top_on_the_structures_mesh": 0.0, "parting_Ti1–C6_Å": 2.41, "forming_C6–H10_Å": 1.48, "bonded": "Ti to 3 Si and 2 Ti; C to 1 Ti (×2); H to 1 Ti"}, "after": {"eV_against_the_top_on_the_structures_mesh": -0.65, "parting_Ti1–C6_Å": 2.73, "forming_C6–H10_Å": 1.11, "bonded": "Ti to 3 Si and 2 Ti; C to 1 Ti"}}, "at_the_top": {"bonds_to_the_slab_Å": {"Ti1–Si(s)": [2.46, 2.56, 2.73], "Ti1–Ti(s)": [2.88, 2.89], "C2–Ti(s)": [2.31], "C6–Ti(s)": [2.38], "H10–Ti(s)": [1.82]}, "own_bonds_Å": {"Ti1–C2": 2.19, "Ti1–C6": 2.41}, "bader_charge_e": 0.17, "bader_charges_e": {"Ti1": 1.24, "C2": -0.57, "C6": -0.4}, "work_function_eV": {"clean": 4.38, "with_it": 3.75}, "d_band_centre_of_the_bonded_atoms_when_clean_eV": 0.95, "largest_move_of_a_slab_atom_Å": 0.14, "wavenumbers_cm-1": "1120i 101 114 141 148 158 183 221 249 272 330 362 437 503 522 678 838 1106 1163 1333 1366 1375 1438 1590 2725 2810 2817 2870 2897 2985", "structure_Å": "Ti1 0.00 0.00 1.40; C2 -1.09 -1.67 2.29; H3 -1.69 -2.61 2.25; H4 -1.73 -0.96 2.86; H5 -0.21 -1.94 2.92; C6 1.84 1.28 2.27; H7 2.53 1.80 2.95; H8 2.03 0.20 2.49; H9 0.83 1.62 2.61; H10 2.13 2.28 1.21; Si(s) 0.84 -1.03 -0.67; Si(s) -1.93 0.22 -0.52; Si(s) -0.36 2.09 -0.03; Ti(s) 2.28 0.99 -0.06; Ti(s) -1.32 -2.18 0.05"}}, "run_times": ["a search for a fragment's poses with the learned potential PET-MAD (81 atoms): 624 s on 16 vCPUs (AMD EPYC).", "a search for a step's saddles with the learned potential PET-MAD (82 atoms): 2,519 s on 16 vCPUs (Intel Xeon).", "rev-vdW-DF2 search for a saddle and its ends in our DFT code, with the learned potential PET-MAD choosing the steps, 2 runs (82 atoms): 521 to 808 s each on 16 vCPUs (AMD EPYC).", "rev-vdW-DF2 relaxation of a slab in our DFT code (72 atoms): 31 s on 16 vCPUs (AMD EPYC).", "rev-vdW-DF2 single point on a slab in our DFT code, with a search for lower electronic states, 3 runs (72 to 82 atoms): 14 to 344 s each on 16 vCPUs (AMD EPYC).", "r²SCAN+rVV10 single point on a slab in our DFT code, with a search for lower electronic states, 2 runs (72 to 82 atoms): 104 to 147 s each on 16 vCPUs (AMD EPYC).", "optB88-vdW single point on a slab in our DFT code, with a search for lower electronic states, 2 runs (72 to 82 atoms): 31 to 43 s each on 16 vCPUs (AMD EPYC).", "RPBE single point on a slab in our DFT code, with a search for lower electronic states, 2 runs (72 to 82 atoms): 35 to 40 s each on 16 vCPUs (Intel Xeon).", "searches for saddles and their ends with a learned potential, and not DFT (82 atoms): 18 s on one shared H100.", "rev-vdW-DF2 force constants of an adsorbate by finite differences in our DFT code, 2 runs (82 atoms): 416 to 579 s each on 16 vCPUs (Intel Xeon)."]}